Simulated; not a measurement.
{"material": "AlN with Mg on 8.33% of the cation sites and Ti on 8.33% of the cation sites, as a (0001) film at -3% biaxial strain", "series": ["AlN with 4 Mg on cation sites and 4 Ti on cation sites, in a cell of 48 formula units, as a film: the strain changes", "AlN with 4 X on cation sites and 4 Ti on cation sites, in a cell of 48 formula units, as a film at -3% strain: the element X changes", "AlN with 4 Mg on cation sites and 4 X on cation sites, in a cell of 48 formula units, as a film at -3% strain: the element X changes", "AlN with n Mg on cation sites and n Ti on cation sites, in a cell of 48 formula units, as a film at -3% strain: the number n changes"], "method": "Plane-wave PAW DFT in our DFT code, with static nuclei, in a neutral periodic cell of 48 formula units, Al40Mg4Ti4N48. Structures were searched with the learned potential PET-MAD, which also proposed the steps, and relaxed on r²SCAN+rVV10's forces at the k-point (¼, ¼, ¼). Values in r²SCAN, PBEsol and LDA are each relaxed again in that functional, on its own lattice, and HSE06's are single points on the r²SCAN+rVV10 structures. Energies, gaps and charges are taken on four k-points that include Γ, after a search for lower electronic states, which also tries spin in the main method, and in the others if the gap is narrow. A gap is between the last filled and the first empty level there, a defect's included. The smooth cutoff is centred at 570 eV, or 510 eV in HSE06. The film is a bulk cell with no surfaces, whose plane is held at this strain from the same composition's stress-free wurtzite phase (positive is tensile). Its height is free. The cations are in one fixed quasi-random arrangement. Coordinations are Hoppe's effective ones, with their weighted bond lengths. The dopants' and vacancies' sites aren't searched again in the reversed state, so it can differ in energy. Uniform reversal is a climbing elastic band on which the columns of atoms along c are held in step. The atoms are otherwise free. A barrier is its top over the starting state. That top wasn't tested for a second unstable direction, so a lower way may lie beside it. The polarisation is half the charge that a reversal moves along c, by Berry phases. Those phases, and the images' and the reversed state's energies, are at (¼, ¼, ¼). The steepest slope is the field along c at which the band's own path would run downhill throughout. Nothing is relaxed in a field, so it only estimates the intrinsic coercive field. Real films switch by nuclei and moving walls, at lower fields. The free path holds no atoms, and its barrier depends on the cell's size. It was searched with PET-MAD, on which its way between the saddles rests. The other methods have only the saddle that is highest in the main one.", "known_errors": ["The checks against measurements give mean differences, for r²SCAN+rVV10 unless another method is named. Our marks were set beforehand. A value's is in brackets, and changes between compositions or stresses have to be within 50% of their size, with 80% going the right way.", "The polarisation, against the remanent one of AlScN, AlBN, AlYN, AlGdN, GaScN and ZnMgO films: 7% off on 15 values (mark 10%); the changes are 37% off; 6 of 6 go the right way. This met our marks.", "The steepest slope of a uniform reversal's energy against its polarisation, in stress-free cells, against alloy films' coercive fields: 4.0 times as large on 9 values (mark 50%). This missed our marks. In clamped AlScN it's 6 times. Films switch by nuclei and moving walls.", "That slope's relative changes, against those of coercive fields: the changes are 39% off; 12 of 14 go the right way. This met our marks.", "Barriers have no measured values. Other dopants weren't checked, nor the effects of vacancies.", "VASP's r²SCAN+rVV10 differs by 1% on 6 barriers (of 228 meV per formula unit on average).", "In undoped crystals, on 24 barriers (of 409 meV per formula unit on average), the differences from the RPA are 3% for r²SCAN+rVV10, 4% for r²SCAN, 8% for PBEsol, 4% for LDA and 2% for HSE06.", "The free path is searched twice, the second time harder, and the lower sound one is kept. ", "Our DFT code warns that the Berry phases' mesh is coarse, but 2×2×4 k-points changed 7 polarisations by 0.2% at most.", "Another quasi-random arrangement of the dopants changed 12 uniform barriers by 4% on average, and 19 meV per formula unit at most."], "starting_state": {"r²SCAN+rVV10": {"a_A": 3.053, "c_A": 5.081, "c_over_a": 1.665, "mean_u": 0.3752, "least_and_most_buckling_of_a_column_A": [0.52, 0.69], "volume_per_cation_site_A3": 20.5, "by_element": {"Al": {"coordination": 4.0, "bond_A": 1.864, "bader_charge_e": 2.5}, "Mg": {"coordination": 4.0, "bond_A": 2.006, "bader_charge_e": 1.69}, "Ti": {"coordination": 4.0, "bond_A": 1.9, "bader_charge_e": 2.03}, "N": {"coordination": 3.9, "bond_A": 1.875, "bader_charge_e": -2.4}}, "mean_stress_in_the_plane_GPa": -14.3}, "gap_eV": {"r²SCAN+rVV10": 2.32, "HSE06": 3.24}}, "uniform_reversal": {"by the layered hexagonal structure": {"motion": "Each buckled layer flattens, and buckles the other way.", "barrier_meV_per_formula_unit": {"r²SCAN+rVV10": 567.2, "r²SCAN": 568.4, "PBEsol": 526.4, "LDA": 538.6, "HSE06": 560.5}, "polarisation_uC_per_cm2": {"r²SCAN+rVV10": 144.6, "r²SCAN": 144.2, "PBEsol": 143.9, "LDA": 146.3}, "steepest_slope_as_a_field_there_and_back_MV_per_cm": {"r²SCAN+rVV10": [44.5, 43.4], "r²SCAN": [44.5, 43.4], "PBEsol": [41.4, 40.3], "LDA": [42.9, 41.8]}, "reversed_state's_energy_meV_per_formula_unit": {"r²SCAN+rVV10": 5.8, "r²SCAN": 5.7, "PBEsol": 5.5, "LDA": 5.6}, "r²SCAN+rVV10": {"anions'_mean_travel_against_the_cations_A": 1.269, "effective_charge_of_an_anion_over_that_travel_e": -2.92, "images": {"charge_switched_uC_per_cm2": [0.0, 6.7, 19.2, 41.1, 72.3, 107.5, 143.9, 181.5, 217.4, 249.4, 271.1, 283.1, 289.3], "energy_meV_per_formula_unit": [0.0, 22.3, 88.5, 210.3, 377.2, 515.7, 567.3, 512.8, 371.2, 203.3, 86.4, 24.7, 5.8], "largest_force_left_eV_per_A": 0.07}}, "top": {"r²SCAN+rVV10": {"a_A": 3.053, "c_A": 4.587, "c_over_a": 1.503, "mean_u": 0.4994, "least_and_most_buckling_of_a_column_A": [0.0, 0.01], "volume_per_cation_site_A3": 18.51, "by_element": {"Al": {"coordination": 3.2, "bond_A": 1.765, "bader_charge_e": 2.52}, "Mg": {"coordination": 3.4, "bond_A": 1.887, "bader_charge_e": 1.69}, "Ti": {"coordination": 3.5, "bond_A": 1.836, "bader_charge_e": 2.04}, "N": {"coordination": 3.3, "bond_A": 1.78, "bader_charge_e": -2.41}}, "mean_stress_in_the_plane_GPa": -54.9}, "gap_eV": {"r²SCAN+rVV10": 1.5, "HSE06": 2.39}}}}, "lowest_free_path_found": {"search": "PET-MAD relaxed 10 paths, towards 1 reversed state. The one that was kept, by its r²SCAN+rVV10 top, began as the route by the layered hexagonal structure, taken by single columns. It has 20 high summits in PET-MAD, of which r²SCAN+rVV10 refined 1.", "barrier_meV_per_formula_unit": {"r²SCAN+rVV10": 90.8, "r²SCAN": 86.1, "PBEsol": 89.2, "LDA": 93.3, "HSE06": 86.4}, "r²SCAN+rVV10": {"barrier_eV_per_cell": 4.36, "barrier_over_the_lowest_uniform_one": 0.16, "columns_at_the_top": {"under a fifth of the way": 5, "on their way": 1, "over four fifths of the way": 18}}, "top": {"r²SCAN+rVV10": {"a_A": 3.053, "c_A": 5.194, "c_over_a": 1.702, "mean_u": 0.5679, "least_and_most_buckling_of_a_column_A": [-0.73, 0.74], "volume_per_cation_site_A3": 20.96, "by_element": {"Al": {"coordination": 3.9, "bond_A": 1.856, "bader_charge_e": 2.5}, "Mg": {"coordination": 3.8, "bond_A": 1.999, "bader_charge_e": 1.69}, "Ti": {"coordination": 3.9, "bond_A": 1.9, "bader_charge_e": 2.03}, "N": {"coordination": 3.9, "bond_A": 1.868, "bader_charge_e": -2.4}}, "mean_stress_in_the_plane_GPa": -15.0}, "gap_eV": {"r²SCAN+rVV10": 2.23, "HSE06": 3.15}}}, "changes": {"from": "AlN with Mg on 8.33% of the cation sites and Ti on 8.33% of the cation sites, as a (0001) film at 0% biaxial strain", "the barrier to uniform reversal by the layered hexagonal structure, in meV per formula unit": {"r²SCAN+rVV10": 248.3, "r²SCAN": 242.7, "PBEsol": 243.3, "LDA": 254.5, "HSE06": 244.2, "methods_agree_on_the_sign": "yes"}, "the barrier on the lowest free path found, in meV per formula unit": {"r²SCAN+rVV10": 10.9, "r²SCAN": 9.7, "PBEsol": 12.0, "LDA": 12.9, "HSE06": 10.2, "methods_agree_on_the_sign": "yes"}, "the polarisation that reverses by the layered hexagonal structure, in μC/cm²": {"r²SCAN+rVV10": 15.6, "r²SCAN": 15.3, "PBEsol": 16.2, "LDA": 16.7, "methods_agree_on_the_sign": "yes"}}, "r²SCAN+rVV10_structure_at_the_top_by_the_layered_hexagonal_structure": {"cell_A": [[9.158, 0.0, 0.0], [0.0, 10.574, 0.0], [0.0, 0.0, 9.174]], "fractional_positions": {"Al": "0.0054 0.0001 0.9744; 0.1685 0.2452 0.9734; 0.0002 0.1647 0.2191; 0.1672 0.4136 0.2078; 0.9938 0.9998 0.4641; 0.1621 0.2495 0.4646; 0.9997 0.1649 0.7192; 0.1625 0.4104 0.7280; 0.0012 0.5006 0.9646; 0.1678 0.7550 0.9456; 0.0031 0.6687 0.2177; 0.1674 0.9192 0.2385; 0.9972 0.5009 0.4737; 0.1644 0.7499 0.4913; 0.9996 0.6655 0.7207; 0.1646 0.9228 0.7009; 0.3308 0.0006 0.9726; 0.4947 0.2488 0.9512; 0.3349 0.1680 0.2388; 0.4959 0.4105 0.2064; 0.5056 0.2485 0.4855; 0.3304 0.1640 0.7002; 0.3319 0.4998 0.9487; 0.4995 0.7506 0.9451; 0.4994 0.9233 0.2199; 0.5042 0.7519 0.4935; 0.5014 0.9234 0.7185; 0.8354 0.2520 0.9586; 0.6626 0.1659 0.1983; 0.6704 0.0006 0.4657; 0.8303 0.2474 0.4794; 0.6680 0.1625 0.7370; 0.8366 0.4154 0.7191; 0.6660 0.5001 0.9475; 0.8362 0.7475 0.9620; 0.8337 0.9192 0.1996; 0.6682 0.4999 0.4916; 0.8347 0.7533 0.4776; 0.6723 0.6701 0.7191; 0.8351 0.9185 0.7388", "Mg": "0.3364 0.9997 0.4664; 0.5014 0.4136 0.7282; 0.3332 0.6697 0.7224; 0.6640 0.9989 0.9712", "Ti": "0.3312 0.6670 0.2139; 0.3328 0.4972 0.4875; 0.8325 0.4144 0.2202; 0.6667 0.6685 0.2207", "N": "0.0003 0.0000 0.2186; 0.1654 0.2489 0.2202; 0.9966 0.1667 0.4660; 0.1588 0.4156 0.4641; 0.9982 0.0018 0.7193; 0.1639 0.2474 0.7172; 0.9990 0.1675 0.9717; 0.1667 0.4144 0.9707; 0.0047 0.5023 0.2172; 0.1647 0.7535 0.2202; 0.9988 0.6655 0.4683; 0.1568 0.9135 0.4673; 0.0002 0.4989 0.7207; 0.1578 0.7564 0.7163; 0.0045 0.6656 0.9692; 0.1671 0.9165 0.9719; 0.3312 0.0031 0.2192; 0.4997 0.2482 0.2187; 0.3327 0.1782 0.4703; 0.5063 0.4160 0.4632; 0.3319 0.9991 0.7201; 0.5004 0.2393 0.7178; 0.3324 0.1663 0.9683; 0.4985 0.4182 0.9704; 0.3319 0.4949 0.2252; 0.5000 0.7559 0.2198; 0.3351 0.6709 0.4612; 0.5109 0.9120 0.4641; 0.3230 0.4955 0.7090; 0.5105 0.7547 0.7187; 0.3324 0.6651 0.9749; 0.4897 0.9108 0.9735; 0.6689 0.0013 0.2185; 0.8324 0.2458 0.2165; 0.6684 0.1661 0.4674; 0.8325 0.4154 0.4631; 0.6709 0.9991 0.7171; 0.8338 0.2510 0.7215; 0.6670 0.1772 0.9667; 0.8335 0.4194 0.9758; 0.6595 0.4968 0.2191; 0.8384 0.7519 0.2169; 0.6693 0.6649 0.4635; 0.8330 0.9152 0.4666; 0.6769 0.5050 0.7200; 0.8364 0.7511 0.7225; 0.6663 0.6659 0.9756; 0.8432 0.9118 0.9708"}}, "run_times": ["one route's r²SCAN+rVV10 relaxations and elastic bands in our DFT code, with starts and steps from PET-MAD (96 atoms): 623 s on 8 vCPUs (Intel Xeon).", "a search for paths with PET-MAD, and its r²SCAN+rVV10 saddles in our DFT code, 2 runs (96 atoms): 2,420 to 4,661 s each on 16 vCPUs (Intel Xeon).", "r²SCAN+rVV10 single points in our DFT code, with a search for lower electronic states and Bader charges (96 atoms): 523 s on 8 vCPUs (Intel Xeon).", "the phases, bands and saddle relaxed again in r²SCAN, in our DFT code, with steps from PET-MAD (96 atoms): 355 s on 8 vCPUs (Intel Xeon).", "r²SCAN single points in our DFT code, with a search for lower electronic states (96 atoms): 128 s on 8 vCPUs (AMD EPYC).", "the phases, bands and saddle relaxed again in PBEsol, in our DFT code, with steps from PET-MAD (96 atoms): 872 s on 8 vCPUs (Intel Xeon).", "PBEsol single points in our DFT code, with a search for lower electronic states (96 atoms): 99 s on 8 vCPUs (AMD EPYC).", "the phases, bands and saddle relaxed again in LDA, in our DFT code, with steps from PET-MAD (96 atoms): 536 s on 8 vCPUs (Intel Xeon).", "LDA single points in our DFT code, with a search for lower electronic states (96 atoms): 38 s on 8 vCPUs (AMD EPYC).", "HSE06 single points in our DFT code, with a search for lower electronic states (96 atoms): 26 s on one H100.", "r²SCAN+rVV10 single points in our DFT code, with a search for lower electronic states and Berry phases (96 atoms): 536 s on 8 vCPUs (Intel Xeon).", "r²SCAN single points in our DFT code, with a search for lower electronic states and Berry phases (96 atoms): 511 s on 8 vCPUs (Intel Xeon).", "PBEsol single points in our DFT code, with a search for lower electronic states and Berry phases (96 atoms): 106 s on 8 vCPUs (AMD EPYC).", "LDA single points in our DFT code, with a search for lower electronic states and Berry phases (96 atoms): 72 s on 8 vCPUs (AMD EPYC)."]}